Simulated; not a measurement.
{"formula": "Rb7O2BrCl2", "space_group": "Imm2", "property": "Bader charges", "method": {"name": "r²SCAN+rVV10, with Bader's analysis of the density", "program": "our DFT code", "known_error": "In our tests on over 100 crystals, our DFT code's and VASP's mean charges of an element differed by 0.01 e in the median, and by about 0.3 e at most, in perchlorates, where our DFT code's match a calculation with all the electrons."}, "notes": ["A Bader charge is not an oxidation state: in a salt it's usually smaller, and in an alloy it also counts how the atoms share the space.", "Our own script averages the atoms' charges, and gives any maximum of the density on a bond between two like atoms of a non-metal or metalloid to those atoms.", "The remaining notes are on the crystal's structure and ground state.", "The gap in r²SCAN+rVV10 is typically 20 to 30% too narrow, by our tests."], "structure": {"cell": {"a": 4.736, "b": 25.782, "c": 6.647}, "sites": [["Rb", "2a", 0, 0, 0], ["Rb", "4d", 0, 0.0896, 0.4619], ["Rb", "4d", 0, 0.2087, 0.1315], ["Rb", "4d", 0, 0.3803, 0.3972], ["O", "4d", 0, 0.1045, 0.0837], ["Br", "2b", 0, 0.5, 0.1073], ["Cl", "4d", 0, 0.2065, 0.632]], "relaxed_in": "r²SCAN+rVV10", "starting_structure": "a calculated one from the Alexandria database"}, "values": {"mean_charges_e": {"Rb": 0.8, "O": -1.51, "Br": -0.84, "Cl": -0.86}, "mean_basin_volumes_Å3": {"Rb": 29.8, "O": 25.2, "Br": 46.3, "Cl": 39.7}}, "ground_state": {"method": "r²SCAN+rVV10", "program": "our DFT code", "energy_above_hull_meV_per_atom": 78, "magnetic_order": "none"}, "notes_on_the_results": {"notes": ["The basins leave out 5% of the cell, where the density is under 0.001 electrons per bohr³."]}, "run_times": {"this_property": ["Our DFT code, r²SCAN+rVV10 single point with Bader charges (12 atoms, 96 k-points): 89 s on 4 vCPUs (Intel Xeon)."]}}